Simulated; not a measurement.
{"formula": "Sr6Bi2Ga12O27", "space_group": "R3", "property": "relaxed structure and formation energy", "method": {"name": "r²SCAN", "program": "our DFT code", "known_error": "On oxides and halides in our tests, it missed measured formation enthalpies by 0.07 eV per atom and volumes by 1% on average. Its competing phases and elements may have used any of our builds. Put on one zero, their energies agreed within 0.13 meV per atom in nine of ten, but about one magnetic run in fifty ended in another state."}, "notes": ["A learned potential took the relaxation's first steps, and DFT finished it. No distortion of lower symmetry was looked for, except any that an order of spins or orbitals brings, so the crystal may be unstable against one.", "The values with spin–orbit coupling rest on a further run, with no atom moved. All the others leave it out. In our tests on six compounds, our DFT code and VASP differed by 0.01 eV per atom on average in the coupling's effect on the formation energy.", "The hull is built from a list of measured and predicted phases of these elements, in the same method. Most of those were relaxed by a learned potential and then loosely by DFT, which in a few left the potential's cell as it was.", "Without spin–orbit coupling, which lowers free atoms of Tl, Pb, Bi and Po, the cohesive energy is too high.", "A label such as Sr1 counts that element's sites, in the structure's order.", "Our list of phases has no other structure of this formula, so none was compared.", "With spin–orbit coupling a gap in r²SCAN is usually too narrow, so it needn't be nearer the real one than the gap without."], "caution": "Some of these results are doubtful; see the notes after them.", "values": {"formation_energy_eV_per_atom": -2.347, "energy_above_hull_meV_per_atom": 0, "cohesive_energy_eV_per_atom": 5.03, "band_gap_eV": 3.62, "gap_is_direct": false, "least_direct_gap_eV": 3.65, "density_g_per_cm3": 5.33, "volume_Å3_per_atom": 14.68, "magnetic_order": "none", "formation_energy_with_spin_orbit_eV_per_atom": -2.33, "band_gap_with_spin_orbit_eV": 3.35, "least_direct_gap_with_spin_orbit_eV": 3.39, "dimensions_of_bonding": 3, "is_polar": true, "nearest_neighbours_Å": {"Ga–O": 1.82, "Bi–O": 2.17, "Sr–O": 2.47}, "neighbours": {"Sr1": "8 O at 2.47 to 3.04 Å", "Sr2": "8 O at 2.54 to 2.80 Å", "Bi1": "6 O (3 at 2.21 and 3 at 2.70 Å) [distorted BiO₃ trigonal pyramid]", "Bi2": "6 O (3 at 2.17 and 3 at 2.84 Å) [BiO₃ trigonal pyramid]", "Ga1, Ga2, Ga3 and Ga4": "4 O at 1.82 to 1.88 Å [GaO₄ tetrahedron, angles 99 to 120°]", "O1": "2 Bi at 2.17 and 2.21 Å (86° apart) and 2 Sr at 2.70 and 2.80 Å", "O2, O4, O5, O6 and O7": "2 Ga at 1.82 to 1.86 Å (117 to 121° apart) and 2 Sr at 2.47 to 2.79 Å", "O3 and O8": "2 Ga at 1.84 to 1.88 Å (117 to 120° apart), 1 Sr at 2.61 to 2.65 Å and 1 Bi at 2.70 to 2.84 Å", "O9": "2 Ga at 1.82 and 1.85 Å (124° apart) and 2 Sr at 2.60 and 3.04 Å"}, "shortest_distances_of_other_pairs_Å": {"Bi–Bi": 3.0, "Ga–Ga": 3.15, "Sr–Ga": 3.3, "Bi–Ga": 3.59, "Sr–Bi": 4.0}, "lowest_mixture_of_other_formulas": [{"formula": "SrGa2O4", "space_group": "P2_1/c", "share_of_atoms": 0.894, "formation_energy_eV_per_atom": -2.46, "structure_is_from": "the Materials Project"}, {"formula": "Bi2O3", "space_group": "P2_1/c", "share_of_atoms": 0.106, "formation_energy_eV_per_atom": -1.284, "structure_is_from": "the Materials Project"}], "energy_above_that_mixture_meV_per_atom": -12}, "structure": {"cell": {"a": 18.149, "c": 7.254}, "sites": [["Sr", "9b", 0.0837, 0.5226, 0], ["Sr", "9b", 0.1943, 0.7768, 0.816], ["Bi", "3a", 0, 0, 0.0135], ["Bi", "3a", 0, 0, 0.4271], ["Ga", "9b", 0.0218, 0.2821, 0.9594], ["Ga", "9b", 0.072, 0.6874, 0.1804], ["Ga", "9b", 0.0751, 0.875, 0.7829], ["Ga", "9b", 0.1948, 0.0745, 0.7008], ["O", "9b", 0, 0.088, 0.2238], ["O", "9b", 0.0152, 0.7395, 0.2696], ["O", "9b", 0.0329, 0.1494, 0.6213], ["O", "9b", 0.0494, 0.5909, 0.3052], ["O", "9b", 0.0685, 0.3901, 0.8704], ["O", "9b", 0.0741, 0.5172, 0.6346], ["O", "9b", 0.1278, 0.3862, 0.5053], ["O", "9b", 0.1498, 0.1196, 0.8705], ["O", "9b", 0.187, 0.7656, 0.1739]], "relaxed_in": "r²SCAN", "before_relaxation": {"source": "a guess, made by putting other elements into another crystal's structure, and relaxing or resizing it with learned potentials", "space_group": "R3", "cell": {"a": 18.202, "c": 7.277}, "sites": [["Sr", "9b", 0.0832, 0.5228, 0], ["Sr", "9b", 0.194, 0.7774, 0.8217], ["Bi", "3a", 0, 0, 0.0137], ["Bi", "3a", 0, 0, 0.4284], ["Ga", "9b", 0.0204, 0.2815, 0.9631], ["Ga", "9b", 0.0717, 0.6868, 0.1865], ["Ga", "9b", 0.0766, 0.8775, 0.7841], ["Ga", "9b", 0.1954, 0.0761, 0.7066], ["O", "9b", 0.0017, 0.0884, 0.2251], ["O", "9b", 0.0133, 0.7371, 0.2747], ["O", "9b", 0.0305, 0.1479, 0.6241], ["O", "9b", 0.0512, 0.5901, 0.3061], ["O", "9b", 0.0671, 0.3894, 0.8749], ["O", "9b", 0.0749, 0.5163, 0.6355], ["O", "9b", 0.1296, 0.3866, 0.5134], ["O", "9b", 0.149, 0.1204, 0.8737], ["O", "9b", 0.1855, 0.7678, 0.1819]]}}, "notes_on_the_results": {"notes": ["Through its 8 O, each Sr shares edges with 3 Sr, 1 Bi and 5 Ga, and corners with 1 Sr, 1 Bi and 4 Ga. Through its 6 O, each Bi shares a face with 1 Bi, edges with 3 Sr, and corners with 3 Sr and 6 Ga. Through their 4 O, Ga1 and Ga2 each share edges with 3 Sr, and corners with 2 Sr and 4 Ga (Ga–O–Ga 117 to 124°). Through their 4 O, Ga3 and Ga4 each share edges with 2 Sr, and corners with 2 Sr, 2 Bi and 4 Ga (Ga–O–Ga 117 to 124°).", "The formation energy is relative to fcc Sr (ferromagnetic in r²SCAN, unlike the real metal; the moments lower that metal by about 8 meV per Sr atom), rhombohedral Bi, α-Ga and O₂ molecules.", "The relaxed crystal is itself among the listed phases, one built by analogy with a form of Sr₆Bi₂Al₁₂O₂₇.", "No moments survive from a start with parallel spins.", "The band gap is indirect, from the zone-boundary point k = (0, 1, 0.5) to a point near k = (0.25, 0.25, 0). The least direct gap lies at a point near k = (0.17, 0.17, 0). Here k is in the reciprocal axes of the conventional cell.", "Its band edges weren't searched for again with spin–orbit coupling, so its gap with that may be too wide.", "Without spin–orbit coupling, a wide gap in r²SCAN of an oxide of Bi is typically within about 10% of the measured edge of absorption."]}, "run_times": {"relaxation_and_ground_state": ["The learned potential PET-MAD, first guess at the structure, which DFT may not use (47 atoms): 22 s on 4 vCPUs (AMD EPYC).", "Our DFT code, r²SCAN single point, 3 runs (47 atoms): from 14 s (3×3×3 k-mesh) to 24 s (56 k-points) on 16 vCPUs (AMD EPYC), summing to 61 s.", "Our DFT code, r²SCAN relaxation (47 atoms, 16 k-points, 6 steps): 18 s on 16 vCPUs (AMD EPYC).", "Our DFT code, r²SCAN single point with band energies, 3 runs (47 atoms, 16 k-points): from 28 s (bands at 32 k-points) to 51 s (bands at 42 k-points) on 16 vCPUs (AMD EPYC), summing to 1.8 min.", "Our DFT code, r²SCAN+SOC single point with band energies (47 atoms, 3×3×3 k-mesh, bands at 10 k-points): 89 s on 16 vCPUs (AMD EPYC).", "Together these used 75 vCPU-minutes."]}}